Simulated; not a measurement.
{"formula": "MnTaTe2", "space_group": "Cmce", "property": "altermagnetism and spin splitting", "method": {"name": "r²SCAN+rVV10", "program": "dft", "known_error": "Its classing of a given order agreed with a second analysis for all 137 antiferromagnets in our tests, so it is as sure as the calculated order and structure."}, "notes": ["These values belong to the calculated collinear order, which may well not be the real one, and another order would have others.", "The values leave out spin–orbit coupling.", "The remaining notes are on the crystal's structure and ground state.", "r²SCAN+rVV10 can give a metal moments that are too large, or that the real one lacks, and can choose the wrong order."], "caution": "The crystal's structure or ground state is in some doubt; see the notes after the results.", "values": {"is_altermagnet": false, "largest_spin_moment_within_a_sphere_μB": 3.29, "best_other_order_less_best_altermagnet_meV_per_magnetic_atom": -258}, "structure": {"cell": {"a": 8.261, "b": 14.883, "c": 6.285}, "sites": [["Mn", "8f", 0, 0.0665, 0.1503], ["Ta", "8d", 0.2777, 0, 0], ["Te", "8e", 0.25, 0.1638, 0.25], ["Te", "8f", 0, 0.1073, 0.7347]], "relaxed_in": "r²SCAN+rVV10", "starting_structure": "a calculated one from the Alexandria database"}, "ground_state": {"method": "r²SCAN+rVV10", "program": "dft", "energy_above_hull_meV_per_atom": 145, "magnetic_order": "antiferromagnetic", "kind_of_order_is_decided_in_this_method": false}, "notes_on_the_results": {"notes": ["In the calculated order, spins are parallel out to 6.28 Å, and opposed in all of the Mn–Mn pairs at 6.30 Å and in none at 6.51 Å. The real crystal's pattern can be another.", "It isn't an altermagnet, since a translation takes one spin's atoms to the other's, which makes the two spins' bands the same at every k-point. Of the orders that were searched, the best altermagnet lies 258 meV per Mn higher. That compares the best order of each sort on the structure and k-points of the search's rougher runs, and so leaves out what each gains by relaxing.", "The remaining notes are on the crystal's structure and ground state.", "The crystal's relaxation began in space group P2_1/c with 16 atoms in the primitive cell, and ended within 0.03 Å of the higher symmetry of space group Cmce.", "The magnetic order is undecided, since the lowest states are too close to rank with confidence."]}}